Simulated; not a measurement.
{"material": "amorphous SiO₂/largely crystalline HfO₂ with an oxide layer of 50% Be and 50% Nb", "family": "dipole layers between amorphous silica and largely crystalline hafnia", "design": {"dopant": "Nb", "codopant": "Be", "share": 50}, "added_cations_1e14_per_cm2": {"Be": 3.63, "Nb": 3.63}, "method": "Learned potentials made this structure. NEP89 quenched the two films, and PET-MAD relaxed them, and then, with every mass set to 25 u, melted the middle of the stack at 5000 K, held it at 3200 K for 4.5 ps, cooled it to 1400 K in 9 ps and then to 100 K, and relaxed it. r²SCAN at 500 eV (PAW, Γ point, dipole correction) then relaxed it for up to 12 steps, towards 0.12 eV/Å. Atoms tagged 0 stayed where the potentials put them, and those tagged 2 moved as one body. The undoped stacks' and crystalline oxides' values were calculated beforehand in the DFT code, with the same PAW files. A threshold shift is the vacuum step of a blank, which is the same stack with a layer of HfO₂, less this stack's.", "check_against_measurements": "This method missed its check: for six elements, differences between mean shifts were 0.32 V off, where 0.25 was allowed and predicting no change gives 0.44. That supports a large change's direction, and not its size. The other quantities are unchecked. No measured shift was compared for Be. No measured shift was compared for Nb.", "limits": "There is no silicon channel, gate metal or fixed charge, and the layer was put at the interface by hand. The potentials have no explicit long-range electrostatics. PET-MAD's energies favour large dipoles more than r²SCAN's do, so it probably exaggerates differences between layers. The slab's free faces can set its gap. The melt's height is fixed by an assumed volume for each oxide, which the added thickness mostly repeats.", "note": "This is one small glass. Its step scatters from glass to glass by 0.6 to 1.2 V, depending on the layer, so only the mean of many is a prediction. A state's shares are as the DFT code divides it among the atoms, and another division would give other shares.", "zero_of_the_shifts": "The blank only adds HfO₂ to HfO₂, which should shift nothing, yet its vacuum step lies 0.26 ± 0.05 V from that of the stack with no layer, for an unknown cause. So the zero of these shifts is unsure by about that much, and those from the blank were mostly more negative than the measured ones. This layer's mean shift is negative from the blank and positive from the stack with no layer, so the calculation doesn't show which way it moves a threshold.", "threshold_shift_of_all_cells_V": {"mean": -0.103, "standard_error": 0.074, "cells": 126, "mean_from_the_stack_with_no_layer": 0.166}, "r2SCAN": {"vacuum_step_hafnia_less_silica_eV": -2.033, "slab_gap_eV": 3.115, "highest_filled_state_shares": {"Si": 0.0, "O": 0.91, "Hf": 0.0, "Nb": 0.01, "Be": 0.07}, "lowest_empty_state_shares": {"Si": 0.01, "O": 0.33, "Hf": 0.09, "Nb": 0.56, "Be": 0.0}, "threshold_shift_V": 0.614, "largest_force_left_eV_per_angstrom": 0.134, "dopants": {"Be": {"effective_coordination_number": 2.86, "oxygen_bond_angstrom": 1.532, "share_of_its_oxygens_on_Si": 0.45, "share_of_its_oxygens_on_Hf": 0.45}, "Nb": {"effective_coordination_number": 4.24, "oxygen_bond_angstrom": 1.887, "share_of_its_oxygens_on_Si": 0.28, "share_of_its_oxygens_on_Hf": 0.56}}, "Si_O_Si_bridges": 39, "oxygens_on_one_Si": 18, "O_O_bonds": 0}, "structure_from_the_learned_potentials": {"cell_angstrom": [10.5, 10.5, 29.0], "elements": "Si O O Si Si Si Si O O Si Si O Si O O O O O O Si O O Si O O O O Si O Si O Si O O O O O O Si O O O Si O Si O Si Si O Si O Si Si O O Si O O O O O O O Si O Si O O O O O O O O O Hf Hf Hf O O O Hf O Hf O Hf O Hf Hf Hf O O O Hf O O Hf Hf O O Hf Hf O O O Hf O O Hf O O Hf O O O O O Hf Hf O O Hf O O Hf O O Hf Hf O O O O O O O O O O O Hf O O O O O O O O O Nb O O O Be O Be Be Nb Nb O O O Be O Nb", "tags": "0001100000110101011101100110010111110111010011111000110111100100101010101212122222122221221121121121212111221112112121221122122221112112112111221111111111111111111111", "positions_angstrom": [[0.76, 0.581, 6.037], [4.452, 4.374, 8.203], [8.65, 3.185, 6.926], [3.755, 0.796, 16.251], [9.592, 4.481, 10.748], [4.683, 7.5, 6.736], [5.706, 1.906, 6.129], [0.191, 9.733, 6.744], [2.17, 0.05, 5.384], [8.631, 1.666, 6.337], [6.151, 7.534, 10.637], [4.608, 7.968, 10.46], [9.533, 9.768, 7.886], [10.226, 1.632, 16.26], [4.379, 6.017, 6.124], [8.514, 5.485, 11.452], [1.183, 1.844, 6.962], [9.901, 0.825, 12.485], [9.274, 3.027, 11.372], [8.64, 1.71, 12.082], [5.341, 3.475, 5.865], [5.757, 10.26, 9.48], [7.139, 5.367, 12.326], [3.704, 10.429, 7.639], [3.813, 7.754, 8.092], [0.996, 4.556, 13.699], [0.58, 7.815, 11.139], [9.352, 4.511, 7.53], [2.787, 3.875, 6.226], [1.479, 6.44, 11.216], [4.206, 8.718, 5.746], [4.886, 3.49, 15.508], [10.258, 9.77, 9.377], [7.271, 6.076, 13.833], [3.457, 8.914, 18.133], [7.718, 0.907, 10.983], [7.197, 1.58, 5.587], [6.497, 9.908, 14.442], [3.555, 3.435, 9.373], [6.042, 6.326, 11.67], [8.646, 0.603, 7.579], [0.567, 5.093, 11.118], [1.56, 3.396, 7.174], [2.054, 3.38, 8.719], [3.295, 7.787, 9.556], [2.489, 6.269, 12.487], [0.928, 9.248, 10.391], [0.032, 5.003, 14.857], [2.299, 9.043, 9.573], [7.62, 7.162, 7.885], [9.89, 1.242, 5.344], [4.726, 0.668, 8.67], [6.486, 10.383, 10.924], [3.481, 6.501, 15.021], [8.622, 8.436, 7.882], [0.995, 0.788, 12.668], [7.005, 6.982, 9.372], [3.989, 1.834, 9.55], [1.019, 8.752, 16.44], [9.582, 4.357, 9.126], [0.354, 4.46, 6.894], [1.44, 10.301, 11.486], [4.675, 0.869, 5.41], [4.265, 4.461, 6.579], [1.178, 0.03, 14.11], [3.661, 10.243, 6.014], [3.463, 3.987, 10.89], [8.454, 5.859, 7.301], [2.427, 6.476, 9.896], [5.608, 1.663, 7.746], [4.098, 8.371, 13.317], [6.298, 7.531, 6.998], [4.786, 0.956, 19.532], [6.504, 1.521, 23.654], [7.471, 4.955, 19.787], [5.066, 1.52, 22.128], [2.624, 3.949, 12.749], [10.321, 5.015, 22.124], [6.178, 10.269, 21.841], [8.948, 5.014, 23.592], [3.652, 6.775, 21.649], [10.316, 1.519, 22.125], [7.82, 1.822, 13.477], [5.063, 8.521, 22.134], [3.65, 10.273, 21.646], [7.651, 10.268, 23.226], [8.91, 3.26, 21.641], [5.728, 8.546, 17.754], [7.654, 6.768, 23.226], [7.654, 3.265, 23.224], [6.85, 3.217, 17.977], [9.908, 6.824, 18.01], [3.692, 8.525, 23.606], [0.779, 1.757, 18.109], [10.014, 1.613, 19.892], [8.904, 6.77, 21.642], [8.837, 10.379, 19.515], [8.681, 6.638, 19.59], [1.252, 8.52, 23.653], [3.808, 0.518, 14.663], [2.401, 6.77, 23.231], [6.203, 1.248, 18.052], [6.187, 3.268, 21.833], [9.552, 3.381, 17.915], [10.026, 5.002, 19.972], [6.037, 5.241, 18.296], [0.937, 3.267, 21.833], [6.509, 5.016, 23.654], [8.331, 3.012, 16.247], [7.481, 1.161, 16.368], [4.986, 10.381, 16.921], [2.403, 3.268, 23.227], [6.963, 7.112, 18.687], [9.713, 8.5, 19.951], [0.93, 6.77, 21.84], [4.947, 8.521, 19.99], [0.928, 10.271, 21.84], [3.565, 7.023, 19.532], [2.399, 10.271, 23.23], [8.944, 8.52, 23.596], [7.5, 1.473, 19.676], [0.675, 4.968, 18.168], [3.694, 1.52, 23.602], [3.659, 3.266, 21.645], [8.471, 3.238, 19.615], [6.179, 6.771, 21.843], [1.257, 5.017, 23.653], [10.315, 8.52, 22.126], [5.07, 5.017, 22.129], [9.188, 4.066, 14.823], [4.749, 5.313, 19.84], [7.678, 5.235, 16.701], [8.9, 10.27, 21.639], [9.837, 6.544, 14.919], [1.973, 0.719, 19.405], [6.504, 8.519, 23.656], [4.543, 2.224, 16.548], [4.813, 4.723, 16.555], [1.251, 1.523, 23.655], [7.15, 9.857, 18.451], [0.799, 8.31, 18.374], [4.656, 6.774, 17.66], [3.698, 5.019, 23.598], [8.944, 1.514, 23.599], [6.446, 3.297, 15.079], [1.946, 6.484, 18.475], [2.243, 0.837, 16.783], [1.74, 3.382, 18.515], [6.917, 7.891, 16.169], [1.829, 2.149, 12.599], [4.916, 9.949, 13.575], [9.052, 9.83, 15.21], [3.933, 3.569, 14.227], [6.908, 8.847, 11.265], [4.089, 6.102, 16.259], [2.066, 8.528, 20.074], [3.304, 7.031, 13.659], [7.686, 0.095, 15.188], [0.23, 10.296, 15.71], [8.008, 6.557, 15.445], [0.796, 4.856, 16.254], [6.604, 3.892, 12.462], [5.32, 0.347, 11.969], [6.871, 2.988, 13.608], [10.254, 10.206, 18.074], [3.369, 10.122, 19.611]]}, "structure_after_r2SCAN": {"cell_angstrom": [10.5, 10.5, 29.0], "elements": "Si O O Si Si Si Si O O Si Si O Si O O O O O O Si O O Si O O O O Si O Si O Si O O O O O O Si O O O Si O Si O Si Si O Si O Si Si O O Si O O O O O O O Si O Si O O O O O O O O O Hf Hf Hf O O O Hf O Hf O Hf O Hf Hf Hf O O O Hf O O Hf Hf O O Hf Hf O O O Hf O O Hf O O Hf O O O O O Hf Hf O O Hf O O Hf O O Hf Hf O O O O O O O O O O O Hf O O O O O O O O O Nb O O O Be O Be Be Nb Nb O O O Be O Nb", "tags": "0001100000110101011101100110010111110111010011111000110111100100101010101212122222122221221121121121212111221112112121221122122221112112112111221111111111111111111111", "positions_angstrom": [[0.76, 0.581, 6.037], [4.452, 4.374, 8.203], [8.65, 3.185, 6.926], [3.533, 0.517, 16.309], [9.575, 4.399, 10.741], [4.683, 7.5, 6.736], [5.706, 1.906, 6.129], [0.191, 9.733, 6.744], [2.17, 0.05, 5.384], [8.631, 1.666, 6.337], [6.156, 7.488, 10.642], [4.61, 7.898, 10.458], [9.533, 9.768, 7.886], [9.974, 1.433, 16.28], [4.379, 6.017, 6.124], [8.502, 5.384, 11.473], [1.183, 1.844, 6.962], [9.819, 0.7, 12.392], [9.249, 2.943, 11.344], [8.587, 1.661, 12.084], [5.341, 3.475, 5.865], [5.706, 10.236, 9.513], [7.116, 5.271, 12.325], [3.704, 10.429, 7.639], [3.813, 7.754, 8.092], [0.852, 4.306, 13.653], [0.525, 7.657, 11.058], [9.352, 4.511, 7.53], [2.787, 3.875, 6.226], [1.461, 6.314, 11.18], [4.206, 8.718, 5.746], [4.702, 3.231, 15.516], [10.253, 9.735, 9.381], [7.281, 5.901, 13.857], [2.759, 8.666, 18.084], [7.6, 0.904, 11.023], [7.197, 1.58, 5.587], [6.252, 9.668, 14.607], [3.557, 3.423, 9.36], [6.064, 6.29, 11.689], [8.646, 0.603, 7.579], [0.572, 4.952, 11.106], [1.56, 3.396, 7.174], [2.054, 3.38, 8.719], [3.296, 7.719, 9.556], [2.396, 6.106, 12.501], [0.887, 9.123, 10.383], [-0.001, 4.784, 14.876], [2.277, 8.955, 9.593], [7.62, 7.162, 7.885], [9.89, 1.242, 5.344], [4.726, 0.668, 8.67], [6.408, 10.34, 10.966], [3.451, 6.324, 14.986], [8.622, 8.436, 7.882], [0.896, 0.637, 12.659], [7.02, 6.96, 9.378], [3.99, 1.829, 9.548], [0.732, 8.499, 16.352], [9.582, 4.357, 9.126], [0.354, 4.46, 6.894], [1.392, 10.07, 11.575], [4.675, 0.869, 5.41], [4.265, 4.461, 6.579], [0.995, -0.047, 14.143], [3.661, 10.243, 6.014], [3.446, 3.928, 10.898], [8.454, 5.859, 7.301], [2.459, 6.385, 9.9], [5.608, 1.663, 7.746], [4.01, 8.169, 13.229], [6.298, 7.531, 6.998], [4.587, 0.766, 19.655], [6.275, 1.263, 23.618], [7.274, 4.717, 19.767], [4.837, 1.262, 22.092], [2.529, 3.782, 12.706], [10.093, 4.757, 22.088], [5.949, 10.01, 21.805], [8.72, 4.756, 23.556], [3.424, 6.517, 21.613], [10.087, 1.261, 22.089], [7.832, 1.83, 13.513], [4.835, 8.263, 22.098], [3.422, 10.015, 21.61], [7.422, 10.01, 23.19], [8.682, 3.001, 21.605], [5.78, 8.229, 17.631], [7.425, 6.509, 23.19], [7.426, 3.006, 23.188], [6.621, 2.95, 18.02], [9.715, 6.541, 17.929], [3.464, 8.267, 23.57], [0.585, 1.541, 18.118], [9.814, 1.369, 19.866], [8.675, 6.511, 21.606], [8.683, 10.121, 19.49], [8.536, 6.376, 19.545], [1.023, 8.262, 23.617], [3.609, 0.16, 14.743], [2.172, 6.511, 23.195], [5.965, 0.997, 18.164], [5.958, 3.01, 21.797], [9.351, 3.177, 17.9], [9.822, 4.746, 19.95], [5.838, 4.973, 18.294], [0.709, 3.009, 21.797], [6.281, 4.758, 23.618], [8.14, 2.744, 16.234], [7.244, 0.898, 16.434], [4.627, 10.079, 17.177], [2.174, 3.009, 23.191], [6.781, 6.857, 18.707], [9.555, 8.235, 19.912], [0.702, 6.511, 21.804], [4.69, 8.32, 19.849], [0.7, 10.012, 21.804], [3.358, 6.794, 19.513], [2.17, 10.012, 23.194], [8.716, 8.261, 23.561], [7.328, 1.202, 19.688], [0.487, 4.717, 18.14], [3.465, 1.262, 23.566], [3.431, 3.008, 21.609], [8.26, 2.998, 19.594], [5.95, 6.512, 21.807], [1.029, 4.759, 23.617], [10.086, 8.262, 22.09], [4.842, 4.759, 22.094], [9.046, 4.008, 14.965], [4.537, 5.077, 19.81], [7.468, 4.951, 16.754], [8.672, 10.012, 21.603], [9.864, 6.337, 14.938], [1.782, 0.513, 19.428], [6.276, 8.26, 23.62], [4.368, 1.932, 16.529], [4.598, 4.454, 16.581], [1.023, 1.265, 23.619], [6.995, 9.601, 18.457], [0.699, 8.095, 18.317], [4.48, 6.617, 17.612], [3.469, 4.76, 23.562], [8.716, 1.256, 23.563], [6.264, 3.069, 15.075], [1.724, 6.222, 18.528], [2.004, 0.639, 16.779], [1.541, 3.15, 18.563], [7.009, 7.619, 16.18], [1.761, 1.977, 12.535], [4.77, 9.747, 13.576], [8.858, 9.654, 15.148], [3.772, 3.326, 14.222], [6.875, 8.813, 11.291], [3.952, 5.869, 16.248], [1.908, 8.286, 20.201], [3.247, 6.842, 13.628], [7.478, -0.188, 15.315], [0.022, 10.097, 15.7], [8.058, 6.202, 15.489], [0.802, 4.564, 16.241], [6.518, 3.818, 12.455], [5.258, 0.253, 12.055], [6.764, 2.896, 13.597], [10.094, 9.979, 18.041], [3.139, 9.856, 19.551]]}, "run_times": ["melt and quench of 2 cells with the learned potential PET-MAD, 64 runs (166 atoms): 3,505 to 8,430 s each on 4 vCPUs (AMD EPYC).", "r²SCAN relaxation, 128 runs (166 atoms): 115 to 928 s each on 16 vCPUs (AMD EPYC, Intel Xeon).", "HSE06 single point, 4 runs (166 atoms): 408 to 660 s each on 16 vCPUs (AMD EPYC, Intel Xeon)."]}